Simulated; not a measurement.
{"formula": "Si", "space_group": "P6_3/mmc", "property": "point defect", "of": {"defect": "C on Si's site"}, "method": {"name": "r²SCAN supercell at one k-point, searched from several starting structures in PBEsol, corrected for its size, and set against HSE06's band edges", "program": "VASP 6.6.1, with our DFT code for the band edges and the permittivity, and pydefect 0.10.1 for the correction", "known_error": "This sort of defect wasn't checked systematically, but donors' levels deeper than 0.1 eV were 0.4 eV from measured ones on average, and anion vacancies' 0.6 eV; formation energies were 0.5 eV off for Schottky and Frenkel pairs, nearly all in halides, and a like calculation of neutral oxygen vacancies was 0.8 eV off."}, "notes": ["Charges from +2 to −2 were calculated, in a supercell of 48 atoms whose images lie 9.9 Å apart. There, at one mean-value k-point, away from Γ, VASP relaxed 14 defect structures with PBEsol, and then, with r²SCAN, the best at each charge that the defect held. A relaxation stops, often at its first step in the second functional, once it is predicted to gain under 4 meV more in the first or 8 meV in the second, and that gain is counted. One that runs out of steps may have up to 50 meV left. The size correction (after Kumagai and Oba) uses a static permittivity of 11.4 to 12.3 by axis.", "Only the nearest neighbours are listed, so longer bonds may be left out."], "caution": "Some of these results are doubtful; see the notes after them.", "structure": {"cell": {"a": 3.833, "c": 6.341}, "sites": [["Si", "4f", "1/3", "2/3", 0.0631]], "relaxed_in": "r²SCAN", "starting_structure": "a calculated one from the Materials Project"}, "values": {"host_band_gap_eV": 0.97, "stable_charges": [0], "transition_levels": [], "formation_energy_with_fermi_level_at_valence_band_top_eV": {"0": 2.14}, "formation_energy_with_fermi_level_in_mid_gap_eV": 2.14, "growth_for_these_energies": {"favours_the_defect": "most", "chemical_potentials_from_elements_at_0_K_eV": {"C": -0.6, "Si": 0.0}, "in_equilibrium_with": ["the phases into which the crystal would decompose, in its place", "solid SiC from the Materials Project"]}}, "ground_state": {"method": "r²SCAN", "program": "our DFT code", "energy_above_hull_meV_per_atom": 13, "magnetic_order": "none"}, "notes_on_the_results": {"notes": ["Aligned by the mean electrostatic potential, HSE06's valence-band top lies 0.26 eV below r²SCAN's, and its conduction-band bottom 0.09 eV above r²SCAN's, whose gap is 0.62 eV with the supercell's settings. Unless it is said below, a deep level stays put while those edges move, so its depth changes by that edge's shift.", "The defect is neutral at every Fermi level, with no level in the gap.", "At a charge of 0, it has 4 Si at 1.99 to 2.03 Å, where Si had 4 Si at 2.36 Å.", "These energies put the crystal 13 meV per atom above its competing phases of other formulas, which is within the functional's error, so it is taken as level with them, which narrows the chemical potentials' range or fixes them.", "With the Fermi level at the valence-band top, the formation energy is 5.63 eV at a charge of −2. By these runs that charge is never stable, and in a larger cell the defect may not keep it.", "The remaining notes are on the crystal's structure and ground state.", "Another structure of this formula, a measured one (COD 4104917) in space group Fd-3m, lies 13 meV per atom below the crystal.", "At its size, the gap in r²SCAN is typically 20 to 40% too narrow, by our tests, and can be under half the real one."]}, "run_times": {"this_property": ["Our DFT code, r²SCAN single point (4 atoms, 144 k-points): 10 s on 4 vCPUs (Intel Xeon).", "Our DFT code, HSE06 single point with band energies (4 atoms, 245 k-points, bands at 2 k-points): 12 s on 16 vCPUs (AMD EPYC).", "Our DFT code, r²SCAN single point with band energies (4 atoms, 320 k-points, bands at 4 k-points): 13 s on 4 vCPUs (Intel Xeon).", "Our DFT code, r²SCAN DFPT Γ-point phonons, permittivity and Born charges with their ground state (4 atoms, 320 k-points, 1,568-point k-mesh for the density and further k-points of its own for the field's response): 2.9 min on 4 vCPUs (Intel Xeon).", "pydefect, finite-size charge corrections, 14 runs: 2 to 3 s each on 4 vCPUs, summing to 29 s.", "Its runs, timed or not, include those on the perfect crystal, and any on an element, but not those behind its hull of competing phases."]}}